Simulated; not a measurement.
{"formula": "Ba3MgIrO6", "space_group": "R-3c", "property": "band gap", "method": {"name": "HSE06, without phonons or spin–orbit coupling", "program": "The DFT code (and the DFT code for the ground state's spin–orbit coupling)", "known_error": "In our one test on a magnet of a 4d or 5d metal HSE06's gap was about 2 eV wider than the measured one, and in 44 magnetic insulators of 3d metals it missed by 0.7 eV on average."}, "notes": ["The least direct gap is taken within one spin.", "HSE06's band edges were sought on its k-mesh, at points where the ground state's bands lie at or near their edges, and where its own levels pointed to a narrower gap. So a place that symmetry doesn't fix is usually taken from those bands, and is only rough.", "HSE06 with spin–orbit coupling isn't set up here for magnets.", "Spin–orbit coupling, which is left out, may change this gap.", "An atomic sphere holds only a third to three quarters of a 4d or 5d ion's spin.", "Coordinates of k are in the reciprocal axes of the conventional cell.", "The remaining notes are on the crystal's structure and ground state.", "The ground state's two gaps alone don't show whether spin–orbit coupling has inverted the bands.", "The magnetic orders were compared without spin–orbit coupling, which is strong on Ir, and can change which is lowest.", "r²SCAN can choose the wrong magnetic order, or give one to a crystal that really has none."], "caution": "Some of these results are doubtful; see the notes after them.", "values": {"band_gap_eV": 1.46, "gap_type": "indirect, but nearly direct", "valence_top_at": "zone-boundary point k = (0.5, 0.5, 0)", "conduction_bottom_at": "near k = (0.28, 0, 0.53)", "least_direct_gap_eV": 1.48, "least_direct_gap_at": "zone-boundary point k = (0.5, 0.5, 0)", "band_gap_with_spin_orbit_eV": null, "sizes_of_the_largest_moments_within_atomic_spheres_μB": {"Ir": 0.51}}, "structure": {"cell": {"a": 10.167, "c": 11.336}, "sites": [["Ba", "18e", 0.3632, 0, 0.25], ["Mg", "6a", 0, 0, 0.25], ["Ir", "6b", 0, 0, 0], ["O", "36f", 0.0172, 0.1615, 0.3845]], "relaxed_in": "r²SCAN", "starting_structure": "a guess, made by putting other elements into another crystal's structure, and relaxing or resizing it with learned potentials"}, "ground_state": {"method": "r²SCAN", "program": "The DFT code, and the DFT code for spin–orbit coupling, in r²SCAN's locally collinear form", "energy_above_hull_meV_per_atom": 0, "band_gap_eV": 0.2, "band_gap_with_spin_orbit_eV": 0.38, "magnetic_order": "ferromagnetic"}, "notes_on_the_results": {"notes": ["Both edges belong to the minority spin.", "HSE06 can hold up moments and open a false gap in a compound of a 4d or 5d metal that is really a metal, as many ruthenates and molybdates are.", "The remaining notes are on the crystal's structure and ground state.", "A distortion to a lower symmetry strains the crystal by up to 0.9% and shifts atoms by up to 0.05 Å, which is averaged out in the structure that is given.", "Spin–orbit coupling takes the ground state's largest spin moment from 0.47 to 0.16 μB.", "The two runs' gaps are 0.38 eV with the coupling and 0.21 eV without it. The gap with the coupling is given as it stands, so its difference from the ground state's own gap includes the change of PAW data. With the coupling, single spins ended up to 43° from their starting order and axis, so its changes include that.", "With spin–orbit coupling, Ir's spin density can point many ways within each atom, and r²SCAN has no unique form for that. The run with it takes the locally collinear form, which follows the spin's direction at each point. The gap and Ir's spin can depend strongly on that choice, and on the code. The projected form, which is the DFT code's default and takes only the spin along one axis, tends to give narrower gaps, and the multicollinear form wider ones. None is known to be the most accurate."]}, "run_times": {"this_property": ["HSE06 single point with band energies, 2 runs (22 atoms, 3×3×3 k-mesh, spin-polarised): 90 s (bands at 6 k-points) and 95 s (bands at 5 k-points) on 16 vCPUs (AMD EPYC)."]}}